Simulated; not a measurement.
{"formula": "TlCuUTe4", "space_group": "P2_1/m", "property": "orbital make-up of the electronic states", "method": {"name": "r²SCAN+rVV10, with Löwdin's projections of the states", "program": "our DFT code", "known_error": "In our tests on 61 crystals, our DFT code and VASP agreed within 0.05 eV on a centre and 1 point on a share nine times in ten, but another choice of orbitals often changes a share by 10 to 60% of itself, and typically moves a centre by 0.1 eV, or by 0.3 for an early metal's d and 0.7 for a metal's p."}, "notes": ["Our DFT code projects the states on free atoms' orbitals, made orthogonal by Löwdin's method, and our own script averages over energy, so counts and shares are approximate.", "A shell's centre is the mean energy of the middle 80% of its filled states, over all its element's atoms, and its marks are the means around their 10% and 90% points. Its count includes its share of the bonds, so a formally empty shell has one too.", "Energies are from the Fermi level, and states are counted down to −12 eV, or −17 for Tl 6s, Tl 6p, U 6d, Te 5s and Te 5p. A shell may have gaps between its marks, so its centre is a mean and needn't be a level. Weight in a distant band can pull a mark far out, and the centre too.", "In reality the 5f states of U are much changed by spin–orbit coupling and by correlation, which are left out, so their figures are only a rough guide.", "Densities of states are of both spins, and are converged to about 5%, except beside narrow peaks and in dips. Those at the Fermi level are averaged over about 0.1 eV, so beside a steep edge they take in its tail.", "The rest of the states lies in shells that aren't named, such as most elements' outer s, or in no orbital, as between the atoms. Most metals' empty p shells aren't projected on, so their neighbours' counts and shares take in part of that weight.", "The d shell of U is wide enough to take in part of the neighbours' states, so its weight in the filled states and at the Fermi level can be too high.", "These states are calculated without spin–orbit coupling, which would split Te 5p and Tl 6p.", "The remaining notes are on the crystal's structure and ground state.", "A partly filled 5f shell has several states in r²SCAN, and a calculation can end in one that is up to 0.1 eV per atom above the lowest, with another gap and another ranking of the magnetic orders. In our tests, r²SCAN's volumes for metals with moments on uranium ran from 4% too small to 7% too large.", "DFT can miss strong correlation in the 5f bands of uranium, so the real states at the Fermi level may be quite different.", "r²SCAN+rVV10 can give a metal moments that are too large, or that the real one lacks, and can choose the wrong order."], "caution": "The crystal's structure or ground state is in some doubt; see the notes after the results.", "structure": {"cell": {"a": 7.497, "b": 6.164, "c": 9.559, "beta": 108.42}, "sites": [["Tl", "2e", 0.2466, 0.25, 0.0566], ["Cu", "2e", 0.7309, 0.25, 0.6746], ["U", "2e", 0.2763, 0.25, 0.5636], ["Te", "2e", 0.5608, 0.25, 0.8648], ["Te", "2e", 0.569, 0.25, 0.399], ["Te", "4f", 0.0179, 0.5057, 0.7169]], "relaxed_in": "r²SCAN+rVV10", "starting_structure": "a calculated one from the Alexandria database"}, "values": {"filled_shells": {"Tl 6s": {"electrons_per_atom": 1.9, "centre_eV": -4.85, "lower_mark_eV": -6.1, "upper_mark_eV": -1.4}, "Tl 6p": {"electrons_per_atom": 1.1, "centre_eV": null, "lower_mark_eV": null, "upper_mark_eV": -0.9}, "Cu 3d": {"electrons_per_atom": 9.7, "centre_eV": -2.61, "lower_mark_eV": -3.5, "upper_mark_eV": -1.2}, "U 6d": {"electrons_per_atom": 2.7, "centre_eV": null, "lower_mark_eV": null, "upper_mark_eV": -0.9}, "U 5f": {"electrons_per_atom": 2.9, "centre_eV": -0.77, "lower_mark_eV": -2.0, "upper_mark_eV": -0.3}, "Te 5s": {"electrons_per_atom": 1.7, "centre_eV": -10.91, "lower_mark_eV": -12.3, "upper_mark_eV": -7.5}, "Te 5p": {"electrons_per_atom": 4.3, "centre_eV": -2.45, "lower_mark_eV": -5.0, "upper_mark_eV": -0.6}}, "states_at_the_fermi_level_per_eV_per_atom": 0.2, "mean_states_per_eV_per_atom_in_ranges_from_the_fermi_level": {"−1.5 to 0 eV": 1.03, "−0.3 to 0 eV": 0.41, "0 to 0.3 eV": 0.25, "0 to 1.5 eV": 0.57}, "shares_at_the_fermi_level_percent": {"Te 5p": 51, "U 5f": 30, "Cu 3d": 7, "U 6d": 5, "Te 5s": 2, "Tl 6s": 2, "Tl 6p": 1, "the rest": 2}, "states_at_the_fermi_level_per_eV_per_atom_of_its_element": {"Tl 6s": 0.024, "Tl 6p": 0.018, "Cu 3d": 0.098, "U 6d": 0.066, "U 5f": 0.42, "Te 5s": 0.007, "Te 5p": 0.18}}, "ground_state": {"method": "r²SCAN+rVV10", "program": "our DFT code", "energy_above_hull_meV_per_atom": 41, "magnetic_order": "antiferromagnetic", "kind_of_order_is_decided_in_this_method": false}, "notes_on_the_results": {"notes": ["Part of Tl 6p lies far down, among the s bands, which pull its lower mark down to −11.2 eV, and can pull its centre too, which comes out at −4.08 eV, so neither is given as a value.", "Part of U 6d lies far down, among the s bands, which pull its lower mark down to −10.7 eV, and can pull its centre too, which comes out at −3.41 eV, so neither is given as a value.", "Within 1.5 eV of the Fermi level the density of states, per eV and atom and averaged over about 0.1 eV, is highest (1.51) at −0.55 eV. Within 1.5 eV of the Fermi level it is lowest (0.20) at the Fermi level.", "The remaining notes are on the crystal's structure and ground state.", "The ground state's moments on uranium are the spins alone, without the orbital moments that spin–orbit coupling brings. The real moments on uranium, and their order, may be quite different, and in many such metals they vanish.", "The magnetic order is undecided, since the lowest states are too close to rank with confidence.", "In its magnetic order, a distortion strains the crystal by up to 0.6% and shifts atoms by up to 0.08 Å, which is averaged out in the structure that is given."]}, "run_times": {"this_property": ["Our DFT code, r²SCAN+rVV10 single point with density of states (28 atoms, 60 k-points, 432-point k-mesh for the density of states, spin-polarised): 17 min on 16 vCPUs (Intel Xeon)."]}}